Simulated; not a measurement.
{"formula": "Sc4AgGaAl2", "space_group": "R-3m", "property": "surface energy and work function", "of": {"face": "(1 1 -2 0)", "termination": "Sc4AgGaAl2, with Sc4AgGaAl2 at 2.39 Å beneath it as cut"}, "method": {"name": "r²SCAN on a slab", "program": "dft", "known_error": "In our r²SCAN tests, work functions were 0.2 eV too low on average and up to 0.7 (37 faces of 16 crystals), and five elements' mean surface energies within 21% of measurement; compounds' are untested."}, "notes": ["The surface stress is rough: in our test on one face of a metal, it went from 0.8 to 1.9 N/m with the mesh and the thickness.", "The cut breaks 12.3 Sc–Al (2.90 to 2.97 Å), 12.3 Sc–Sc (3.35 to 3.43 Å), 6.2 Ag–Al (3.35 Å), 6.2 Sc–Ag (2.95 Å) and 6.2 Sc–Ga (2.92 Å) bonds per nm², for the two new faces together.", "The slab is bare and stoichiometric. A learned potential (PET-OMat) chose its cut and starting positions, from which r²SCAN relaxed it. A reconstruction may have been missed, and no other thickness was tried."], "values": {"surface_energy_J_per_m2": 1.28, "work_function_eV": 3.97, "tensile_surface_stress_averaged_over_directions_N_per_m": 1.4, "outer_atoms_move_out_from_slab_middle_A": {"Sc": 0.01, "Ga": -0.26, "Al": 0.28, "Ag": -0.13}}, "structure": {"cell": {"a": 4.789, "c": 23.502}, "sites": [["Sc", "6c", 0, 0, 0.1263], ["Sc", "6c", 0, 0, 0.3766], ["Ag", "3a", 0, 0, 0], ["Ga", "3b", 0, 0, 0.5], ["Al", "6c", 0, 0, 0.2527]], "relaxed_in": "r²SCAN", "starting_structure": "a calculated one from the Alexandria database", "slab": {"atoms": 40, "thickness_A": 12.0, "surface_cell": {"a": 8.3, "b": 8.31, "gamma": 70.6}}}, "ground_state": {"method": "r²SCAN", "program": "dft", "energy_above_hull_meV_per_atom": 45, "magnetic_order": "none"}, "run_times": {"this_property": ["The learned potential PET-OMat, first guess at the structure, which DFT may not use (8 atoms): 8 s on 4 vCPUs (Intel Xeon).", "The learned potential PET-OMat, screening and relaxations of candidate slabs, 3 runs (at most 112 atoms): from 44 s (1 face) to 4.3 min (15 faces) on 16 vCPUs (AMD EPYC), summing to 5.8 min.", "r²SCAN relaxation in a fixed cell, 6 runs (cell with vacuum): from 22 s (16 atoms, 64 k-points, 5 steps) to 4.5 min (48 atoms, 20 k-points, 6 steps) on 16 vCPUs (Intel Xeon), summing to 11 min.", "r²SCAN single point, 11 runs: from 15 s (8 atoms, 1,296 k-points) to 2.5 min (48 atoms, 42 k-points, cell with vacuum) on 16 vCPUs, summing to 14 min.", "Together these used 8.2 vCPU-hours.", "These runs were for 6 cuts of its faces together."]}}